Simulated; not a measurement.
{"formula": "LiInNpBr6", "space_group": "P-31c", "property": "effective masses", "method": {"name": "r²SCAN+rVV10 without spin–orbit coupling or phonons, as the bare bands' conductivity masses, averaged over each edge's carriers at 300 K", "program": "The DFT code and BoltzTraP2 26.3.1", "known_error": "We have no test on magnets or on bands as narrow as its electrons', whose masses depend strongly on the functional, and whose real carriers often hop as small polarons."}, "notes": ["A carrier's mass is the harmonic mean over directions.", "The distance to the next band is the least at one k-point, among the states within 0.1 eV of the edge.", "The moments are held in their order, which a real crystal may have lost at 300 K. Another order, even of nearly the same energy, can halve or double a heavy mass.", "Values are capped at 50 mₑ. A heavier mass is only rough, and the interpolation's noise can make it far too light.", "In reality an actinide's 5f bands are much changed by spin–orbit coupling and by correlation, which are left out, so the figures for any edge that is made of them are only a rough guide.", "Coordinates of k are in the reciprocal axes of the conventional cell.", "The remaining notes are on the crystal's structure and ground state.", "A partly filled 5f shell has several states in r²SCAN, and a calculation can end in one that is up to 0.1 eV per atom above the lowest, with another gap and another ranking of the magnetic orders.", "The ground state's moments on neptunium are the spins alone, without the orbital moments that spin–orbit coupling brings. The real moments on neptunium, and their order, may be quite different, or they may vanish.", "r²SCAN puts the filled 5f levels of neptunium too high and the empty ones too low, so the real gap may be much wider than r²SCAN's, as it was by 1.5 to 2 eV in our tests of three dioxides.", "r²SCAN+rVV10 can choose the wrong magnetic order, or give one to a crystal that really has none."], "caution": "Some of these results are doubtful; see the notes after them.", "values": {"electron_mass_mₑ": 15, "electron_masses_by_direction_mₑ": {"in the ab plane": 10, "along c": "over 50"}, "electron_density_of_states_mass_mₑ": 12, "effective_density_of_conduction_states_at_300_K_per_cm3": 1e+21, "conduction_bottom_at": "near k = (0.67, −0.33, 0.33)", "distance_to_the_next_conduction_band_of_its_spin_eV": 0.0, "hole_mass_mₑ": 1.3, "hole_masses_by_direction_mₑ": {"in the ab plane": 1.4, "along c": 1.2}, "hole_density_of_states_mass_mₑ": 1.2, "effective_density_of_valence_states_at_300_K_per_cm3": 3.2e+19, "valence_top_at": "Γ", "distance_to_the_next_valence_band_of_its_spin_eV": 0.27}, "structure": {"cell": {"a": 7.07, "c": 13.732}, "sites": [["Li", "2c", "1/3", "2/3", 0.25], ["In", "2b", 0, 0, 0], ["Np", "2d", "2/3", "1/3", 0.25], ["Br", "12i", -0.0036, 0.3631, 0.6345]], "relaxed_in": "r²SCAN+rVV10", "starting_structure": "a calculated one from the Alexandria database"}, "ground_state": {"method": "r²SCAN+rVV10", "program": "dft", "energy_above_hull_meV_per_atom": 107, "magnetic_order": "antiferromagnetic", "kind_of_order_is_decided_in_this_method": false}, "notes_on_the_results": {"notes": ["Electrons, whose edge lies at a point near k = (0.67, −0.33, 0.33): 10.0 mₑ in the ab plane and 670 along c, with a harmonic mean of 15.0. Their density-of-states mass, with all bands and valleys, is 11.7 mₑ. At the edge's own wavevector, the next band of its spin lies 0.08 eV higher. Among the states within 0.1 eV of the edge, that vertical distance falls to zero.", "The gap of these bands, 0.76 eV, is well under HSE06's, 1.45, so their edges may be other states than the real ones, or have other shapes.", "The remaining notes are on the crystal's structure and ground state.", "The magnetic order is undecided, since the lowest states are too close to rank with confidence. The spins lie 7.1 Å or more apart and hardly couple, so they would be paramagnetic at all but the lowest temperatures.", "The gap depends on the order: in r²SCAN+rVV10 and on the same k-points, another state, with a net moment of 3.0 μB per formula unit, has a gap that is 0.08 eV narrower."]}, "run_times": {"this_property": ["r²SCAN+rVV10 single point with band energies, 6 runs (18 atoms, 75 k-points, spin-polarised): from 40 s (bands at 1 k-point) to 5.5 min (bands at 320 k-points) on 16 vCPUs, summing to 18 min.", "BoltzTraP2, band interpolation and Boltzmann transport (18 atoms, 12 bands, 130 irreducible k-points): 4 s on 4 vCPUs (AMD EPYC).", "Together these used 4.7 vCPU-hours."]}}